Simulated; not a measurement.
{"formula": "AlVO4", "space_group": "P-1", "property": "phonon spectrum", "method": {"name": "harmonic phonons by finite displacements in r²SCAN", "program": "The DFT code for the forces and phonopy 4.13 for the interpolation, with our own scripts for the force constants and sums", "known_error": "In our tests of r²SCAN on insulators without moments, the highest optical frequency at Γ, without any longitudinal shift, was typically 1.3% from the measured one (91 crystals) and the entropy at 298 K 1.2% (62), with nine in ten within about 6 and 4%, but one soft polar mode was 30% too low."}, "notes": ["The force constants are from frozen waves at 8 distinct wavevectors, on a superlattice that is at least 13 Å across.", "The LO–TO splitting is from Born charges and ε∞ found by perturbation theory with r²SCAN.", "The optical frequencies at Γ are without the shift of the longitudinal modes.", "The sums over the modes are given whether or not the crystal survives to each temperature, and leave out anharmonicity and thermal expansion.", "An instability between the calculated wavevectors could be missed, as could a weak one to a uniform strain.", "The Debye temperature is that of a Debye spectrum with the same mean frequency, and can lie far from the usual one, which rests on the sound waves.", "The dispersion's lines are in the reciprocal axes of the conventional cell, and run from Γ up to the wave that doubles the primitive cell. A point with * is interpolated, which is least sure for the lowest branches, and can make a real mode imaginary. At ζ = 0 the longitudinal modes have their shift for that direction. Only the lowest and the highest modes are listed, and … stands for the rest.", "Wavevectors q are in the reciprocal axes of the conventional cell.", "The remaining notes are on the crystal's structure and ground state.", "In our tests on thirteen oxides of pentavalent V, the gap in r²SCAN was from 13% narrower than the measured one to 30% wider, and more often wider."], "values": {"has_imaginary_modes": false, "highest_frequency_cm-1": 1083, "optical_frequencies_at_gamma_cm-1": [100, 117, 127, 138, 140, 143, 152, 152, 153, 168, 172, 173, 176, 186, 188, 197, 203, 215, 219, 220, 225, 228, 243, 249, 253, 258, 266, 280, 288, 292, 293, 303, 306, 314, 315, 318, 323, 323, 332, 338, 338, 343, 347, 348, 361, 367, 374, 376, 381, 386, 386, 394, 404, 409, 415, 422, 427, 430, 434, 436, 442, 445, 449, 451, 457, 464, 467, 473, 475, 483, 505, 522, 527, 537, 541, 560, 567, 577, 580, 610, 615, 693, 703, 731, 732, 760, 821, 823, 831, 864, 865, 900, 911, 921, 921, 932, 948, 966, 969, 973, 979, 995, 1003, 1035, 1057], "highest_longitudinal_frequency_at_gamma_cm-1": 1083, "frequencies_at_zone_boundary_cm-1": {"q = (0, 0, 1/2)": [64, 79, 80, 94, 110, 118, 129, 135, 142, 145, 146, 157, 163, 167, 172, 184, 190, 190, 195, 199, 211, 215, 219, 226, 227, 243, 246, 250, 262, 264, 272, 284, 291, 294, 303, 308, 312, 314, 322, 323, 331, 336, 341, 344, 344, 350, 362, 363, 367, 369, 375, 382, 388, 391, 393, 402, 411, 413, 416, 430, 432, 435, 438, 439, 447, 452, 457, 463, 465, 472, 475, 476, 504, 509, 526, 526, 538, 546, 563, 577, 582, 582, 606, 626, 692, 707, 719, 750, 788, 819, 839, 844, 860, 863, 903, 907, 915, 926, 941, 953, 968, 968, 979, 985, 1013, 1022, 1048, 1065], "q = (0, 1/2, 1/2)": [84, 91, 97, 98, 109, 126, 129, 133, 139, 141, 153, 156, 162, 165, 168, 176, 183, 184, 192, 199, 204, 214, 224, 230, 246, 253, 258, 265, 270, 273, 275, 277, 286, 288, 293, 302, 307, 307, 313, 324, 329, 332, 338, 340, 344, 351, 355, 358, 359, 363, 374, 376, 397, 398, 399, 408, 411, 414, 423, 428, 431, 431, 440, 443, 445, 452, 453, 457, 461, 467, 468, 478, 488, 509, 525, 531, 540, 542, 556, 560, 584, 585, 613, 640, 703, 704, 722, 763, 772, 828, 838, 843, 852, 857, 908, 910, 923, 925, 943, 954, 963, 971, 983, 984, 996, 1025, 1045, 1078], "q = (0, 1/2, 0)": [84, 89, 90, 100, 112, 125, 127, 141, 142, 144, 153, 155, 166, 173, 175, 182, 186, 189, 190, 200, 205, 216, 216, 221, 225, 242, 248, 250, 265, 270, 278, 279, 284, 291, 294, 305, 311, 316, 320, 322, 330, 330, 333, 342, 348, 349, 354, 357, 367, 370, 382, 386, 390, 396, 398, 407, 408, 411, 417, 426, 428, 432, 437, 446, 446, 458, 463, 465, 467, 469, 475, 484, 486, 496, 531, 533, 540, 540, 554, 559, 580, 588, 621, 626, 700, 702, 740, 760, 775, 824, 828, 833, 846, 859, 902, 913, 925, 929, 942, 953, 958, 974, 983, 990, 1005, 1020, 1063, 1067], "q = (1/2, 0, 0)": [93, 107, 110, 115, 119, 121, 125, 135, 138, 142, 148, 155, 175, 178, 181, 184, 187, 190, 198, 212, 216, 223, 230, 239, 251, 255, 257, 267, 272, 277, 283, 284, 290, 292, 300, 306, 318, 318, 323, 327, 330, 337, 337, 341, 344, 350, 351, 355, 361, 363, 367, 379, 381, 383, 389, 395, 404, 408, 412, 420, 423, 426, 431, 435, 447, 448, 451, 464, 475, 482, 490, 496, 501, 522, 529, 540, 544, 558, 570, 572, 583, 589, 606, 606, 686, 700, 717, 770, 772, 816, 833, 842, 863, 874, 899, 903, 909, 918, 951, 956, 971, 978, 984, 996, 1012, 1019, 1047, 1053], "q = (1/2, 1/2, 1/2)": [98, 104, 111, 112, 125, 138, 140, 140, 149, 149, 161, 164, 171, 173, 181, 187, 190, 198, 199, 200, 206, 213, 227, 232, 246, 253, 256, 261, 270, 272, 277, 286, 289, 305, 307, 308, 316, 316, 323, 324, 327, 332, 337, 337, 349, 351, 352, 353, 357, 370, 371, 373, 376, 379, 385, 392, 397, 403, 403, 416, 420, 422, 439, 443, 456, 461, 470, 474, 478, 479, 486, 491, 514, 526, 527, 531, 543, 554, 560, 563, 588, 592, 599, 625, 688, 703, 715, 736, 774, 820, 832, 838, 848, 851, 908, 917, 918, 929, 932, 952, 972, 973, 989, 1001, 1008, 1038, 1046, 1054], "q = (1/2, 0, 1/2)": [101, 103, 108, 112, 119, 123, 127, 127, 148, 148, 157, 163, 164, 177, 179, 186, 192, 194, 203, 205, 212, 220, 227, 230, 244, 244, 258, 260, 274, 274, 280, 294, 297, 298, 305, 306, 311, 314, 318, 325, 329, 332, 343, 343, 348, 350, 352, 360, 362, 367, 375, 378, 379, 380, 393, 397, 398, 401, 408, 412, 423, 430, 434, 440, 450, 452, 462, 467, 473, 473, 488, 500, 518, 521, 529, 539, 540, 551, 564, 571, 580, 587, 606, 609, 683, 699, 728, 732, 792, 825, 836, 847, 856, 876, 897, 910, 926, 928, 934, 953, 964, 977, 978, 983, 1026, 1028, 1035, 1054], "q = (1/2, 1/2, 0)": [110, 114, 117, 125, 130, 135, 140, 144, 147, 151, 160, 160, 168, 174, 183, 184, 188, 190, 204, 205, 215, 216, 223, 224, 230, 236, 259, 262, 270, 272, 278, 287, 289, 291, 299, 303, 313, 324, 324, 329, 332, 337, 340, 344, 346, 349, 351, 354, 359, 363, 368, 370, 384, 386, 392, 397, 398, 405, 408, 413, 426, 432, 433, 439, 440, 454, 457, 469, 481, 482, 500, 507, 512, 519, 530, 531, 542, 552, 562, 563, 586, 589, 608, 617, 681, 700, 724, 734, 777, 822, 825, 834, 854, 864, 905, 918, 919, 921, 942, 956, 967, 969, 976, 1003, 1007, 1045, 1050, 1052]}, "dispersion_cm-1": {"(ζ, 0, 0)": {"ζ = 0": [0, 0, 0, 100, 117, 127, 138, 140, 143, 152, 152, 153, 168, 171, 173, 176, 186, "…", 986, 1003, 1030, 1035, 1060], "ζ = 1/4*": [54, 59, 103, 107, 119, 124, 129, 132, 145, 146, 153, 161, 167, 170, 176, "…", 991, 1007, 1026, 1040, 1058], "ζ = 1/2": [93, 107, 110, 115, 119, 121, 125, 135, 138, 142, 148, 155, 175, 178, 181, "…", 996, 1012, 1019, 1047, 1053]}, "(0, ζ, 0)": {"ζ = 0": [0, 0, 0, 100, 117, 127, 138, 140, 143, 152, 152, 153, 168, 171, 173, 176, 186, 188, "…", 981, 1003, 1035, 1056, 1070], "ζ = 1/4*": [46, 49, 85, 107, 116, 126, 132, 135, 142, 143, 153, 158, 161, 170, 176, "…", 985, 1002, 1029, 1060, 1069], "ζ = 1/2": [84, 89, 90, 100, 112, 125, 127, 141, 142, 144, 153, 155, 166, 173, 175, "…", 990, 1005, 1020, 1063, 1067]}, "(0, 0, ζ)": {"ζ = 0": [0, 0, 0, 100, 117, 127, 138, 140, 143, 152, 152, 153, 168, 172, 173, 176, 186, 188, "…", 986, 1003, 1035, 1045, 1065], "ζ = 1/4*": [38, 42, 69, 99, 113, 123, 128, 138, 141, 145, 151, 153, 165, 170, 176, "…", 986, 1007, 1030, 1047, 1065], "ζ = 1/2": [64, 79, 80, 94, 110, 118, 129, 135, 141, 145, 146, 157, 163, 167, 172, "…", 985, 1013, 1022, 1048, 1065]}}, "density_of_states": {"bin_width_cm-1": 100, "percent_of_modes": [2, 16, 14, 20, 15, 9, 3, 4, 5, 9, 4]}, "mean_frequency_cm-1": 458, "mean_frequency_by_element_cm-1": {"Al": 408, "V": 429, "O": 478}, "debye_temperature_of_the_mean_frequency_K": 879, "widest_gap_cm-1": 23, "branch_groups": [{"branches": 84, "range_cm-1": [0, 658], "kinetic_energy_percent": {"O": 63, "Al": 21, "V": 16}}, {"branches": 10, "range_cm-1": [681, 876], "kinetic_energy_percent": {"O": 76, "V": 20}}, {"branches": 14, "range_cm-1": [897, 1083], "kinetic_energy_percent": {"O": 80, "V": 18}}], "zero_point_energy_meV_per_atom": 85.2, "vibrational_free_energy_meV_per_atom": {"50 K": 85, "100 K": 84, "200 K": 78, "298 K": 66, "600 K": -4, "1000 K": -149}, "vibrational_entropy_J_per_K_mol_atoms": {"50 K": 0.5, "100 K": 2.8, "200 K": 9.0, "298 K": 14.9, "600 K": 28.8, "1000 K": 40.5}, "isochoric_heat_capacity_J_per_K_mol_atoms": {"50 K": 1.5, "100 K": 5.6, "200 K": 12.7, "298 K": 16.9, "600 K": 22.1, "1000 K": 23.8}, "isochoric_specific_heat_at_298_K_J_per_g_K": 0.713, "mean_on_site_force_constant_N_per_m": {"Al": 303, "V": 812, "O": 291}, "rms_displacement_along_one_axis_at_298_K_Å": {"Al": 0.067, "V": 0.062, "O": 0.087}, "rms_displacement_along_one_axis_at_0_K_Å": {"Al": 0.044, "V": 0.036, "O": 0.057}, "rms_displacement_by_axis_at_298_K_Å": {"Al": {"a": 0.067, "b": 0.066, "c": 0.069}, "V": {"a": 0.059, "b": 0.063, "c": 0.063}, "O": {"a": 0.085, "b": 0.087, "c": 0.089}}}, "structure": {"cell": {"a": 6.523, "b": 7.744, "c": 9.12, "alpha": 96.21, "beta": 107.21, "gamma": 101.43}, "sites": [["Al", "2i", 0.0372, 0.1926, 0.4924], ["Al", "2i", 0.2509, 0.8003, 0.0918], ["Al", "2i", 0.4609, 0.383, 0.7101], ["V", "2i", 0.0029, 0.4963, 0.7552], ["V", "2i", 0.196, 0.1002, 0.8438], ["V", "2i", 0.4831, 0.1997, 0.3751], ["O", "2i", 0.0426, 0.2007, 0.9255], ["O", "2i", 0.0492, 0.0233, 0.6427], ["O", "2i", 0.0492, 0.349, 0.3522], ["O", "2i", 0.1553, 0.3684, 0.6741], ["O", "2i", 0.1594, 0.5976, 0.9319], ["O", "2i", 0.2486, 0.6353, 0.2365], ["O", "2i", 0.2529, 0.7972, 0.5326], ["O", "2i", 0.2577, 0.935, 0.9342], ["O", "2i", 0.3546, 0.2267, 0.5239], ["O", "2i", 0.3582, 0.0093, 0.246], ["O", "2i", 0.4562, 0.2427, 0.8612], ["O", "2i", 0.4778, 0.3818, 0.2852]], "relaxed_in": "r²SCAN", "starting_structure": "a calculated one from the Materials Project"}, "ground_state": {"method": "r²SCAN", "program": "dft", "energy_above_hull_meV_per_atom": 0, "magnetic_order": "none"}, "notes_on_the_results": {"notes": ["The zone's boundary is listed only where a wave doubles the cell. The softest mode there has 46% of its kinetic energy on O, 34% on V and 20% on Al, and moves the atoms mostly along a. O moves furthest."]}, "run_times": {"this_property": ["r²SCAN single point, 487 runs: from 15 s (36 atoms, 48 k-points) to 82 s (72 atoms, 24 k-points) on 16 vCPUs (AMD EPYC), summing to 6.0 h.", "r²SCAN DFPT permittivity and Born charges with their ground state (36 atoms, 24 k-points, further k-points of its own for the field's response): 23 s on 16 vCPUs (AMD EPYC).", "phonopy, phonon spectrum and thermal properties from given force constants (36 atoms): 64 s on 4 vCPUs (Intel Xeon).", "phonopy, phonon density of states from given force constants (36 atoms): 20 s on 4 vCPUs (Intel Xeon).", "phonopy, phonon dispersion from given force constants (36 atoms): 2 s on 4 vCPUs (Intel Xeon).", "Together these used 96 vCPU-hours."]}}